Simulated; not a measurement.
{"film": "amorphous In–Ga oxide (In:Ga = 1:5)", "defect": "one H in an oxygen vacancy", "method": "Plane-wave PAW DFT in VASP 6.6.1, with the potentials In_d, Ga_d_GW, Zn, O and H, at 450 eV, in a periodic amorphous cell of about 72 metal atoms, made self-consistent at the one k-point (¼, ¼, ¼). Each run begins with a rough one in PBEsol, which in a charged cell gives a BRMIX warning, as it starts from neutral atoms. Every run is a single point at a structure that r²SCAN relaxed in our DFT code, in a cell that a learned potential had quenched. A defect's structure is a minimum from a search about one site. It needn't be the lowest there, nor its charge the stable one. The cell has one defect for about 100 O, and a uniform background cancels any charge. Its O are matched to the perfect film's by the least movement, which also names any vacant site, and a distance from the defect is from the nearest of that site and its H. r²SCAN and LAK are meta-GGAs, and HSE06 is a screened hybrid. A shift is a core electron's binding energy, as XPS sees it, less its element's mean in the perfect cell. An initial-state shift has no hole, and is that of the depth of r²SCAN's 1s level, for the metals too. A shift with the hole comes from the cost in total energy of taking an electron from one atom's O 1s, In 3d, Ga 2p or Zn 2p shell and out of the cell, while the valence electrons relax, without spin, and the atoms and the other core electrons are held. That cost less the 1s level's depth is set against its mean over eight O, or two atoms of that metal, drawn at random from the perfect cell, and the difference is added to the initial-state shift. A defect's cell is aligned with the perfect one on the levels of the half of the atoms that lie furthest from the defect. The atoms described are any hydroxyl's O, the nearest metal to any H on metal and, where electrons are trapped, the nearby metal or pair of metals whose spheres gain most s electrons in r²SCAN. Beside an H, those must also match the metals that hold the electrons in our DFT code. If that leaves no O or no metal, the most changed one is added, which is that within 4 Å whose 1s level the defect moves most, up or down. In, Ga and Zn count as bonded to O within 2.65, 2.35 and 2.5 Å, and to H within 2.45, 2.2 and 2.25, and H to O within 1.3.", "film's_making": "The film is modelled by 8 cubic, periodic and stoichiometric cells of 180 atoms, with no surface and no hydrogen of their own. A learned potential cooled each from a melt, at 10 K/ps from 1,900 to 700 K, at no pressure. r²SCAN relaxed the cells to zero pressure, though a cube keeps a shear stress of about 1 GPa, and aged them: it put a vacancy (neutral, and +2) or a proton at each O, or a hydride beside each metal atom, relaxed, undid that and relaxed again, and kept any form that was over 0.04 eV lower with no O–O or metal–metal bond. A wider search can still find lower ones. A sputtered or ALD film isn't made so, and its structure may differ.", "known_errors": "An initial-state shift can have the wrong sign beside a defect: in our first 450 or so defects, r²SCAN's hole added 0.4 to 1.0 eV at a hydroxyl, and took 0.3 to 1.0 eV from a metal with trapped electrons, 0.2 ± 0.1 from a hydride's metal and 0.1 ± 0.2 from an O beside a vacancy. Beside a charged defect that was alone, with no free carriers, the shifts would be roughly 0.2 eV higher for each positive charge and lower for each negative one, which can be 100% of them, and that isn't added. The few drawn atoms leave the zero of the shifts with a hole unsure by about 0.04 eV, or 8% of a shift of 0.5 eV. In five defects' cells, a cutoff of 600 eV or four k-points moved r²SCAN's shifts by at most 0.01 eV, or 2% of their mean size. Between gases, such shifts were within about 5% of those of PySCF with all electrons, though each metal had only two or three gases. No larger cell was tried, and no second code has repeated a film.", "lab_check": "Against hydroxyls' measured O 1s shifts in eight crystalline hydroxides and oxyhydroxides, r²SCAN's were 14% (0.16 eV) off on average, mostly too small, which passes our bar of 25%. LAK's and HSE06's were 12% off. In amorphous InGaZnO₄, ZnGa₂O₄ and ZnAl₂O₄, seven separations of O 1s from a metal's line, less the same in that metal's own oxide, were 92% (0.23 eV) off in r²SCAN, which misses that bar, though the sources themselves scatter by 0.1 to 0.3 eV. The shifts of metal–metal bonds in GaSe and InSe had the right sign and were 33% too small, but are too few for a test. No shift at a vacancy or a hydride was checked.", "series": "XPS shifts: single H atoms in oxygen vacancies in amorphous In–Ga oxide (In:Ga = 1:5)", "cell": {"name": "cell 2, site 125", "atoms_with_no_defect": "In12 Ga60 O108", "side_Å": 12.98, "film's_density_g/cm³": 5.5}, "charge": "−1", "hydrogen_is": "H on metal", "metals_about_the_vacant_site_in_the_perfect_film": "Ga3", "atoms_within_4_Å_of_the_defect_or_described_below,_by_their_numbers_in_this_cell,_xyz_in_Å": "the vacant site: 0.15 -0.19 -0.30; H 179: 0.00 0.00 0.00; Ga 48: 1.17 1.06 0.57; Ga 35: -1.27 -0.77 0.84; Ga 57: 1.60 -1.16 -1.58; O 117: 2.16 0.53 -1.14; O 125: 0.04 -1.41 -2.56; O 112: -2.23 -1.27 -0.80; O 126: -0.16 1.93 1.90; O 132: 1.80 -2.36 -0.22; O 96: -0.51 -0.66 2.70; O 104: 2.35 0.16 1.66; O 162: -0.90 -2.58 1.24; O 109: 1.43 2.81 0.15; Ga 64: -1.52 -2.40 -2.08; Ga 51: -0.60 0.99 3.47; O 101: -0.25 1.33 -3.62; Ga 55: -0.20 3.64 1.14; In 1: -3.58 0.28 1.40; Ga 40: -0.25 -0.47 -4.13; In 10: 3.31 -1.79 1.28; O 100: 2.86 -1.68 -2.82", "about_this_form": ["Its H is bonded as at charge +1, and metals nearby trap the two further electrons. Except in Ga-rich films with no In, such forms nearly always lie over their site's form at +1 in HSE06, even with the Fermi level at the conduction edge."], "atoms": [{"line": "O 1s of atom 117", "is": "the most changed O within 4 Å", "neighbours_(and_how_many_O_each_metal_has)": "Ga at 1.83 Å (4 O), Ga at 1.90 Å (4 O), Ga at 2.05 Å (4 O)", "from_the_defect_Å": 2.29, "in_the_perfect_film": "Ga at 1.82 Å (4 O), Ga at 1.87 Å (5 O), Ga at 2.01 Å (5 O)", "moved_from_there_Å": 0.21, "initial-state_shift_in_r²SCAN_eV": 0.21, "of_which_the_change_from_the_perfect_film_eV": 0.61, "shift_with_the_hole_eV": {"r²SCAN": 0.14, "LAK": 0.16, "HSE06": 0.16}}, {"line": "Ga 2p of atom 48", "is": "the nearest metal to an H on metal", "neighbours": "O at 1.82, 1.84, 2.05 and 2.07 Å; H at 1.68 Å; nearest metal Ga at 2.97 Å", "from_the_defect_Å": 1.68, "in_the_perfect_film": "O at 1.82, 1.85, 1.86, 2.01 and 2.18 Å; nearest metal Ga at 2.87 Å", "moved_from_there_Å": 0.17, "initial-state_shift_in_r²SCAN_eV": 0.23, "of_which_the_change_from_the_perfect_film_eV": 0.6, "shift_with_the_hole_eV": {"r²SCAN": 0.03, "LAK": 0.01, "HSE06": 0.04}}, {"line": "In 3d of atom 1", "is": "a metal with a share of the trapped electrons", "neighbours": "O at 2.15, 2.21, 2.21 and 2.56 Å; nearest metal Ga at 2.59 Å", "from_the_defect_Å": 3.85, "in_the_perfect_film": "O at 2.09, 2.10, 2.11, 2.17, 2.25 and 2.39 Å; nearest metal Ga at 2.92 Å", "moved_from_there_Å": 1.19, "s_electrons_gained_in_r²SCAN": 0.25, "initial-state_shift_in_r²SCAN_eV": 0.1, "of_which_the_change_from_the_perfect_film_eV": 0.23, "shift_with_the_hole_eV": {"r²SCAN": -0.43, "LAK": -0.42, "HSE06": -0.5}}, {"line": "Ga 2p of atom 35", "is": "a metal with a share of the trapped electrons", "neighbours": "O at 1.88, 1.97 and 2.02 Å; H at 1.71 Å; nearest metal In at 2.59 Å", "from_the_defect_Å": 1.71, "in_the_perfect_film": "O at 1.80, 1.84, 1.86 and 1.87 Å; nearest metal Ga at 2.76 Å", "moved_from_there_Å": 0.27, "s_electrons_gained_in_r²SCAN": 0.05, "initial-state_shift_in_r²SCAN_eV": 0.17, "of_which_the_change_from_the_perfect_film_eV": 0.43, "shift_with_the_hole_eV": {"r²SCAN": -0.48, "LAK": -0.55, "HSE06": -0.51}}], "other_atoms_within_4_Å": {"columns": "the atom (and its neighbours), its distance from the defect in Å, its initial-state shift in r²SCAN, and the change in that from the perfect film, in eV", "rows": ["Ga 57 (4 O, was 5 O) 2.17 0.26 0.46", "O 125 (Ga3) 2.58 0.90 0.14", "O 112 (Ga3, was InGa2) 2.67 -0.28 -0.22", "O 126 (Ga3) 2.71 -0.10 0.11", "O 132 (In2Ga) 2.73 0.14 0.27", "O 96 (Ga3) 2.83 -0.65 -0.34", "O 104 (InGa2) 2.89 0.10 0.18", "O 162 (Ga3, was InGa3) 3.00 -0.69 -0.34", "O 109 (Ga3) 3.16 -0.30 0.06", "Ga 64 (5 O, was 4 O) 3.30 0.01 -0.34", "Ga 51 (4 O) 3.66 -0.37 -0.04", "O 101 (Ga3) 3.67 0.98 -0.03", "Ga 55 (5 O) 3.82 -0.03 0.11", "Ga 40 (4 O) 3.86 0.51 0.09", "In 10 (6 O) 3.88 -0.27 0.05", "O 100 (Ga3) 3.99 0.45 0.39"]}, "initial-state_shifts_in_r²SCAN_of_the_cell's_107_O": {"mean_change_from_the_perfect_film_of_the_11_within_4_Å_eV": 0.08, "greatest_eV": {"here": 1.12, "at_the_same_sites_in_the_perfect_film": 1.13}, "number_over_+0.8_eV": {"here": 3, "at_the_same_sites_in_the_perfect_film": 2}}, "rough_addition_to_the_shifts_beside_the_defect_if_it_were_alone,_with_no_background_or_free_carriers,_as_a_point_charge_in_the_film's_calculated_static_permittivity_eV": -0.22, "mean_seconds_for_one_hole_on_16_vCPUs,_with_the_last_two_starting_from_r²SCAN's_orbitals": {"the start in PBEsol": 287, "r²SCAN": 454, "LAK": 552, "HSE06": 2794}, "run_times": ["r²SCAN ground state, with core levels and field gradients, in VASP, 2 runs (180 atoms): 622 to 786 s each on 16 vCPUs (AMD EPYC, Intel Xeon).", "single points with a core hole in r²SCAN, then LAK, then HSE06, in VASP, 4 runs (180 atoms): 3,780 to 4,549 s each on 16 vCPUs (AMD EPYC, Intel Xeon).", "LAK ground state, with core levels and field gradients, in VASP (180 atoms): 995 s on 16 vCPUs (AMD EPYC).", "HSE06 ground state, with core levels and field gradients, in VASP (180 atoms): 3,789 s on 16 vCPUs (AMD EPYC)."]}